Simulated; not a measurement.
{"material": "amorphous B₅₈N₃₅C₇ at 3.240 g/cm³", "family": "covalent amorphous films", "design": {"base": "B", "second": "N", "second_percent": 35, "third": "C", "third_percent": 7, "fourth": null, "fourth_percent": 0, "packing": 98}, "nominal_atomic_percent": {"B": 58.0, "C": 7.0, "N": 35.0}, "method": "One cell of this glass, which learned potentials quenched from the melt and DFT then relaxed. One cell's values scatter about the glass's. Springs hindered gas molecules from forming while it was hot, and where there is Si they also hinder any O from bonding to C or H. The density is an input. So fast a quench leaves far more dangling bonds than a real film has, and the composition may really crystallise or unmix. VASP then calculated the cells in r²SCAN+rVV10 at one k-point, without spin. A cell counts as relaxed if no force is over 0.15 eV/Å. A learned potential proposes how the ions follow a strain or a field, and directions in which it slides are pinned. That can leave one cell's modulus a fifth too high. The moduli are Voigt's averages, an upper bound. Neighbours are counted within 0.4 Å of the sum of their covalent radii but not across four-membered rings, and their means are over the atoms other than hydrogen. The mean bond length averages each kind of bond's median, and leaves out bonds to hydrogen. The formation energy is from the elements' crystals and molecules, whose runs had their own cutoff and k-meshes, with no correction. The electrons' responses are plain r²SCAN's. The spectrum is of independent electrons on a finer mesh, with the empty bands raised by HSE06's shift. The index is at 633 nm, from ε∞ in a finite field, with that spectrum's dispersion. A defect's absorption can pull a cell's index below √ε∞.", "check_against_measurements": {"summary": "Against measurements on deposited films, at their measured densities, this method's mean error, and its root-mean-square error in a change, were: Young's modulus 15% high and 31% (9 cases, and 4 with no value); index 31% high and 76% (10 cases, and 7 with no value); dielectric constant κ 4% low and 23% (13 cases, and 1 with no value). Over amorphous materials of all sorts, they were 1% high and 2% for 50 bond lengths, and 1% high and 13% for 53 coordination numbers. The index did no better than predicting no change. No formation energy or thermal conductivity was compared.", "properties": {"Young's modulus": {"bar": "missed, with an error in a change of 31%, against a bar of 22% and 143% for predicting no change", "least_change_taken_as_resolved": "37%"}, "dielectric constant κ": {"bar": "missed, with an error in a change of 23%, against a bar of 15% and 40% for predicting no change", "least_change_taken_as_resolved": "27%"}, "mean bond length": {"bar": "missed, with an error in a change of 2.7% among films, against a bar of 2% and 22% for predicting no change", "least_change_taken_as_resolved": "4%"}, "mean coordination number": {"bar": "missed, with an error in a change of 13% (15% among films), against a bar of 10% and 69% for predicting no change", "least_change_taken_as_resolved": "17%"}}, "failed": {"refractive index": "an error in a change of 76%, against a bar of 3.5% and 18% for predicting no change"}}, "atoms_in_the_cell": {"B": 57, "C": 7, "N": 35}, "density_g_per_cm3": 3.24, "mean_coordination": 4.263, "mean_bond_length_angstrom": 1.592, "formation_energy_ev_per_atom": -0.475, "pressure_gpa": 25.567, "refractive_index": 2.863, "electronic_dielectric_constant": 6.719, "hse06_gap_between_levels_at_gamma_ev": 1.997, "failures": ["It gave no ions' response. The learned potential, which proposes the ions' moves, kept sliding into other minima.", "It gave no elastic constants. The learned potential, which proposes the ions' moves, kept sliding into other minima."], "structure_from_the_learned_potential": {"cubic_cell_side_angstrom": 8.482, "positions_angstrom": {"B": [[4.102, 5.978, 7.014], [3.459, 1.225, 2.713], [2.756, 2.483, 5.804], [0.282, 3.976, 6.321], [1.947, 0.177, 7.053], [5.756, 1.145, 2.015], [0.332, 7.452, 3.24], [5.549, 5.191, 3.045], [6.762, 7.377, 6.809], [5.963, 0.843, 7.941], [7.964, 5.087, 3.13], [2.438, 4.821, 0.206], [2.119, 2.67, 7.237], [8.147, 1.841, 0.972], [7.353, 7.134, 4.456], [2.785, 5.026, 4.884], [2.281, 7.264, 7.873], [3.274, 1.386, 6.966], [1.047, 0.499, 2.663], [5.245, 2.815, 3.728], [7.018, 4.276, 4.849], [2.455, 7.385, 4.351], [4.553, 2.516, 0.183], [0.607, 5.526, 7.178], [6.528, 1.065, 5.347], [5.248, 7.675, 2.467], [1.919, 5.521, 2.773], [8.221, 0.928, 7.231], [2.277, 1.715, 0.931], [4.909, 4.336, 8.146], [3.303, 4.027, 6.127], [7.535, 8.42, 3.218], [2.415, 3.53, 2.528], [1.214, 7.119, 6.528], [7.696, 2.332, 3.299], [6.799, 5.636, 0.797], [5.16, 7.114, 5.038], [0.882, 3.604, 4.551], [0.438, 3.499, 0.275], [7.272, 8.011, 0.707], [4.19, 0.783, 4.356], [0.609, 5.44, 5.436], [7.944, 6.553, 7.388], [0.629, 6.176, 1.014], [6.55, 5.466, 6.847], [6.708, 2.932, 7.333], [4.474, 2.567, 6.112], [1.429, 0.089, 0.343], [3.586, 8.36, 6.526], [4.779, 7.45, 0.064], [3.999, 5.827, 3.54], [2.947, 7.454, 1.741], [2.884, 1.934, 4.16], [4.202, 4.64, 1.977], [0.638, 0.856, 4.881], [4.49, 4.818, 5.07], [6.376, 3.502, 1.534]], "C": [[0.332, 1.859, 2.329], [2.407, 0.462, 1.808], [8.376, 0.554, 0.209], [0.962, 4.957, 0.079], [0.672, 0.226, 6.274], [1.279, 2.733, 1.563], [7.652, 1.147, 4.288]], "N": [[5.973, 5.321, 8.186], [7.793, 6.636, 0.467], [3.752, 7.246, 7.526], [6.065, 7.915, 8.012], [7.724, 5.714, 4.609], [0.746, 2.921, 7.332], [1.346, 8.293, 3.994], [1.808, 7.11, 0.754], [6.739, 4.976, 2.123], [6.601, 8.331, 2.023], [8.03, 3.695, 3.838], [6.844, 1.473, 6.877], [1.866, 6.294, 5.277], [5.102, 5.863, 5.967], [5.193, 1.836, 4.96], [7.36, 3.06, 0.407], [3.107, 2.193, 8.282], [0.546, 6.026, 2.535], [3.601, 2.703, 3.067], [6.441, 7.87, 5.459], [4.709, 0.511, 2.949], [3.847, 7.983, 5.088], [5.215, 3.086, 7.373], [6.233, 2.462, 2.627], [7.189, 4.043, 6.34], [2.856, 6.661, 3.084], [4.392, 7.198, 1.344], [4.902, 3.752, 1.064], [5.326, 6.613, 3.587], [1.968, 4.381, 3.751], [2.82, 4.784, 1.616], [5.599, 4.203, 4.231], [3.507, 4.788, 7.598], [1.571, 2.211, 4.76], [5.285, 1.356, 0.593]]}}, "structure_relaxed_by_dft": {"cubic_cell_side_angstrom": 8.482, "positions_angstrom": {"B": [[4.068, 5.938, 6.99], [3.418, 1.291, 2.65], [2.768, 2.468, 5.763], [0.329, 4.093, 6.412], [1.929, 0.213, 7.032], [5.74, 1.153, 2.031], [0.314, 7.464, 3.258], [5.577, 5.172, 3.101], [6.731, 7.434, 6.837], [5.895, 0.82, 7.954], [7.963, 5.114, 3.154], [2.431, 4.819, 0.191], [2.121, 2.648, 7.24], [8.144, 1.815, 0.9], [7.531, 7.198, 4.604], [2.886, 5.002, 4.79], [2.251, 7.211, 7.829], [3.274, 1.36, 6.972], [1.045, 0.514, 2.637], [5.585, 2.798, 3.885], [7.094, 4.34, 4.923], [2.488, 7.404, 4.282], [4.574, 2.493, 0.2], [0.676, 5.749, 7.188], [6.558, 1.019, 5.386], [5.206, 7.686, 2.471], [1.889, 5.546, 2.755], [8.036, 0.352, 7.195], [2.261, 1.745, 0.897], [4.901, 4.312, 8.187], [3.366, 3.993, 6.076], [7.593, 0.045, 3.178], [2.204, 3.551, 2.427], [1.396, 7.152, 6.369], [7.738, 2.36, 3.323], [6.736, 5.643, 0.837], [5.166, 7.107, 5.009], [0.907, 3.665, 4.559], [0.417, 3.529, 0.231], [7.257, 8.021, 0.788], [4.199, 0.851, 4.339], [0.692, 5.479, 5.466], [7.882, 6.646, 7.504], [0.601, 6.179, 1.024], [6.496, 5.519, 6.891], [6.756, 2.883, 7.354], [4.508, 2.586, 6.122], [1.41, 0.058, 0.335], [3.561, 8.318, 6.495], [4.749, 7.39, 0.057], [3.983, 5.793, 3.459], [2.939, 7.461, 1.702], [2.882, 2.075, 4.128], [4.07, 4.274, 2.15], [0.673, 0.892, 4.875], [4.573, 4.71, 5.162], [6.371, 3.489, 1.529]], "C": [[0.269, 1.849, 2.296], [2.367, 0.476, 1.759], [8.375, 0.489, 0.207], [0.926, 4.989, 0.075], [0.67, 0.106, 6.189], [1.208, 2.737, 1.488], [7.672, 1.178, 4.316]], "N": [[5.932, 5.321, 8.221], [7.726, 6.638, 0.54], [3.721, 7.197, 7.502], [5.97, 7.901, 8.027], [7.791, 5.761, 4.652], [0.808, 3.032, 7.304], [1.386, 8.337, 3.942], [1.798, 7.078, 0.716], [6.713, 4.962, 2.147], [6.582, 8.341, 2.091], [8.05, 3.73, 3.872], [6.827, 1.374, 6.894], [2.02, 6.29, 5.222], [5.104, 5.854, 5.971], [5.242, 1.855, 4.977], [7.357, 3.032, 0.382], [3.111, 2.205, 8.29], [0.52, 6.059, 2.547], [3.472, 2.808, 2.923], [6.432, 7.855, 5.426], [4.655, 0.559, 2.943], [3.868, 8.022, 5.06], [5.244, 3.055, 7.389], [6.259, 2.468, 2.648], [7.235, 4.098, 6.401], [2.854, 6.655, 3.024], [4.372, 7.228, 1.34], [4.893, 3.71, 1.077], [5.268, 6.588, 3.575], [1.925, 4.411, 3.73], [2.765, 4.74, 1.596], [5.684, 4.212, 4.291], [3.504, 4.75, 7.585], [1.544, 2.255, 4.769], [5.292, 1.352, 0.63]]}}, "run_times": ["melt and quenches on learned NEPs in LAMMPS, and an anneal on PET-MAD-S 1.6, 6 runs (99 to 101 atoms): 5,233 to 6,808 s each on 4 vCPUs (AMD EPYC).", "r²SCAN+rVV10 relaxation in VASP, 5 runs (99 to 101 atoms): 308 to 487 s each on 16 vCPUs (AMD EPYC, Intel Xeon).", "r²SCAN response to a field in VASP, 3 runs (99 to 101 atoms): 221 to 394 s each on 16 vCPUs (Intel Xeon).", "r²SCAN+rVV10 force constants in VASP, with no result: 203 s on 16 vCPUs (Intel Xeon).", "r²SCAN+rVV10 elastic constants in VASP, with no result: 371 s on 16 vCPUs (AMD EPYC).", "HSE06 levels in VASP, 4 runs (99 to 101 atoms): 41 to 62 s each on 16 vCPUs (AMD EPYC, Intel Xeon).", "r²SCAN optical spectrum in VASP, 4 runs (99 to 101 atoms): 124 to 249 s each on 16 vCPUs (AMD EPYC, Intel Xeon).", "r²SCAN+rVV10 force constants in VASP, 2 runs (99 to 101 atoms): 331 to 508 s each on 16 vCPUs (AMD EPYC).", "r²SCAN+rVV10 elastic constants in VASP, 4 runs (99 to 101 atoms): 571 to 2,529 s each on 16 vCPUs (AMD EPYC, Intel Xeon).", "r²SCAN response to a field in VASP, with no result: 2,083 s on 16 vCPUs (AMD EPYC)."]}